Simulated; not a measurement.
{"formula": "C10H8CuN2O6V2", "space_group": "P-1", "property": "refractive index and optical absorption", "method": {"name": "r²SCAN+rVV10 by independent particles, moved to HSE06's gap, without excitons, local fields, phonons or spin–orbit coupling", "program": "dft", "known_error": "We have no test on magnets, and in our tests on 54 other crystals with direct gaps over 1.2 eV, it missed the refractive index measured below the gap by 3% on average."}, "notes": ["The onsets share the error of HSE06's gap. In our tests on nine magnetic oxides of copper, HSE06's gap was always wider than the measured one, by 1.4 eV on average.", "Coordinates of k are in the reciprocal axes of the conventional cell.", "The remaining notes are on the crystal's structure and ground state.", "r²SCAN binds monovalent Cu in oxides too weakly against divalent Cu and the metal, by about 0.1 eV for each Cu atom in our test against measurement. So it makes Cu₂O unstable against CuO and Cu, though the real one is stable.", "Without a U, the gap in r²SCAN+rVV10 of a compound with moments on an open d shell can be several times too narrow.", "r²SCAN+rVV10 can choose the wrong magnetic order, or give one to a crystal that really has none."], "caution": "Some of these results are doubtful; see the notes after them.", "values": {"refractive_index_at_long_wavelengths": 1.92, "electronic_permittivity": 3.68, "refractive_index_at_589_nm": 1.97, "refractive_index_at_589_nm_by_polarisation": {"at 36° from b": 1.76, "at 32° from c": 2.0, "at 45° from a": 2.14}, "birefringence_at_long_wavelengths": 0.346, "birefringence_at_589_nm": 0.382, "abbe_number": 23, "onset_of_direct_absorption_at_1_per_μm_eV": 3.49, "onset_above_band_gap_eV": 0.1, "onset_of_direct_absorption_at_10_per_μm_eV": 5.0, "direct_absorption_at_589_nm_per_μm": 0, "efficiency_of_an_ideal_solar_cell_0.5_μm_thick_by_direct_absorption_percent": 0.5}, "structure": {"cell": {"a": 7.877, "b": 8.06, "c": 10.194, "alpha": 72.03, "beta": 85.17, "gamma": 76.37}, "sites": [["N", "2i", 0.0969, 0.2638, 0.0739], ["N", "2i", 0.12, 0.9119, 0.77], ["H", "2i", 0.0917, 0.4168, 0.6765], ["H", "2i", 0.1279, 0.7468, 0.1887], ["H", "2i", 0.1834, 0.0488, 0.5723], ["H", "2i", 0.317, 0.4794, 0.8059], ["H", "2i", 0.3109, 0.3746, 0.0616], ["H", "2i", 0.3398, 0.8202, 0.061], ["H", "2i", 0.4596, 0.0976, 0.6426], ["H", "2i", 0.459, 0.0218, 0.1111], ["Cu", "2i", 0.0795, 0.1624, 0.2794], ["V", "2i", 0.2344, 0.7316, 0.4709], ["V", "2i", 0.372, 0.3861, 0.3484], ["C", "2i", 0.0276, 0.766, 0.994], ["C", "2i", 0.0307, 0.7153, 0.137], ["C", "2i", 0.0931, 0.3746, 0.7883], ["C", "2i", 0.1566, 0.8542, 0.9054], ["C", "2i", 0.2173, 0.4099, 0.8588], ["C", "2i", 0.2163, 0.3505, 0.0021], ["C", "2i", 0.2237, 0.0006, 0.6789], ["C", "2i", 0.3082, 0.8762, 0.9526], ["C", "2i", 0.3753, 0.0294, 0.7189], ["C", "2i", 0.4192, 0.963, 0.8572], ["O", "2i", 0.0573, 0.7854, 0.5622], ["O", "2i", 0.2295, 0.89, 0.3227], ["O", "2i", 0.2358, 0.5239, 0.4421], ["O", "2i", 0.2701, 0.2328, 0.3334], ["O", "2i", 0.4117, 0.51, 0.1965], ["O", "2i", 0.4269, 0.7117, 0.5595]], "relaxed_in": "r²SCAN+rVV10", "starting_structure": "a measured one from the Crystallography Open Database"}, "ground_state": {"method": "r²SCAN+rVV10", "program": "dft", "energy_above_hull_meV_per_atom": 198, "magnetic_order": "ferromagnetic", "kind_of_order_is_decided_in_this_method": false}, "notes_on_the_results": {"notes": ["Every transition is moved up by 1.95 eV, which makes the least direct gap 3.46 eV, as in HSE06. The band gap in HSE06 is 3.39 eV, and without phonons nothing is absorbed between the two.", "The transition across r²SCAN+rVV10's least direct gap, at the zone-boundary point k = (0, 0.5, 0), is forbidden or nearly so: its Kane energy 2|p|²/m is under 0.01 eV. The first transition at that point whose mean Kane energy is 1 eV or more lies 1.79 eV higher.", "Some polarisation reaches 1 per μm at 3.48 eV, but from 3.62 to 3.93 eV none does, and only at 4.49 eV do they all. The first polarisation lies at 48° from b and the last at 35° from c, 59° apart. In between, the strongest absorption falls back to 0.00 per μm, at 3.75 eV.", "Up to 10 eV, the mean ε₂, smoothed by 0.1 eV, has 5 peaks, of which the lowest in energy and the most prominent are 0.26 at 4.1 eV, 5.1 at 5.6 eV, 5.3 at 6.5 eV and 4.4 at 7.7 eV.", "The shift exceeds the gap that it corrects, so the strength of the absorption near the edge is uncertain. Where that absorption is strong, the index is uncertain too, even at long wavelengths. In a magnet one shift for all transitions is crude, and those within an ion's own shell, which colour many such crystals, are missing. Local fields would lower the index and the absorption most for light polarised perpendicular to its layers. In our tests on four layered semiconductors, that index less the one within the layers was 0.2 to 0.6 too high, so a large birefringence may be half the real one, and a small one many times too small or of the wrong sign.", "A weaker band lies below the main absorption, and the onset at 1 per μm may be either's.", "The remaining notes are on the crystal's structure and ground state.", "Its volume ends 8% smaller than in the measured structure from which it began. The calculation leaves out thermal and zero-point expansion.", "The magnetic order is undecided, since the lowest states are too close to rank with confidence.", "The gap depends on the order: in r²SCAN+rVV10 and on the same k-points, another state, with opposed spins and no net moment, has a gap that is 0.16 eV wider."]}, "run_times": {"this_property": ["HSE06 single point with band energies (58 atoms, 18 k-points, bands at 6 k-points, spin-polarised): 77 s on 32 vCPUs (AMD EPYC).", "r²SCAN+rVV10 single point with independent-particle optics (58 atoms, 75 k-points, 303 bands, k·p interpolation between the k-points, spin-polarised): 3.7 min on 16 vCPUs (AMD EPYC).", "r²SCAN+rVV10 single point with independent-particle optics (58 atoms, 75 k-points, 1 k-point for the optics, 96 empty bands, spin-polarised): 2.7 min on 16 vCPUs (AMD EPYC).", "Together these used 2.4 vCPU-hours."]}}